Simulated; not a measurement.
{"material": "amorphous As₂₁Ge₅Te₇₄", "nominal_atomic_percent": {"As": 21.0, "Ge": 5.0, "Te": 74.0}, "how_its_cells_were_made": "A learned potential (a NEP) cooled 6 melts of about 100 atoms (starting temperature 1200 K) at 0.7 K/ps, under 0.3 GPa, and another, PET-MAD, annealed them. VASP, in r²SCAN+rVV10 without spin, then relaxed each glass's atoms and volume at 0 K. The melts were cooled under a load, which was chosen to bring six trial glasses near their measured densities. So fast a quench leaves more disorder than a real glass has, and the composition may really crystallise or unmix.", "cell": "Number 3 of 6. One cell's values scatter about the glass's.", "atoms_in_the_cell": {"As": 20, "Ge": 5, "Te": 72}, "structure": {"method": "A learned potential's quench, last relaxed in r²SCAN+rVV10 by our DFT code.", "cubic_cell_side_angstrom": 14.827, "positions_angstrom": {"As": [[9.62, 2.37, 6.8], [6.73, 11.28, 10.98], [12.27, 6.48, 8.47], [13.67, 1.51, 13.79], [0.93, 14.1, 4.41], [4.27, 4.02, 7.63], [6.62, 6.91, 1.36], [7.91, 3.36, 1.69], [0.57, 4.37, 7.5], [8.51, 1.55, 3.32], [3.99, 13.38, 1.87], [4.03, 12.14, 13.36], [2.61, 0.93, 7.28], [4.62, 10.25, 11.84], [13.28, 0.8, 1.29], [2.3, 2.94, 8.72], [3.31, 13.67, 11.52], [1.15, 1.35, 3.12], [10.47, 1.3, 11.55], [9.81, 3.57, 10.75]], "Ge": [[12.22, 1.0, 9.8], [4.67, 11.02, 2.32], [0.31, 4.73, 3.64], [13.2, 12.99, 11.8], [7.17, 8.5, 3.25]], "Te": [[2.92, 5.13, 3.29], [10.69, 0.19, 1.09], [4.07, 11.8, 8.68], [10.19, 11.02, 0.24], [9.44, 4.87, 6.09], [12.71, 10.37, 11.37], [2.56, 5.73, 6.45], [14.69, 2.58, 5.07], [5.8, 8.85, 13.78], [13.26, 5.06, 11.85], [2.87, 5.63, 0.48], [8.54, 9.79, 12.21], [6.69, 11.39, 7.15], [12.1, 8.83, 7.39], [9.48, 13.47, 5.02], [4.85, 5.53, 9.7], [2.78, 0.79, 13.31], [14.54, 6.98, 13.79], [4.83, 0.53, 8.61], [3.66, 10.27, 4.66], [0.56, 9.2, 7.94], [12.14, 13.28, 9.32], [7.22, 11.02, 2.72], [5.38, 8.08, 5.14], [11.81, 11.58, 2.62], [3.42, 9.1, 8.49], [4.07, 13.91, 4.44], [13.06, 14.46, 4.87], [12.32, 9.35, 13.95], [10.26, 5.89, 2.48], [3.76, 9.06, 0.85], [0.63, 14.44, 8.51], [12.39, 8.87, 2.46], [6.52, 14.13, 1.38], [2.48, 4.96, 11.23], [8.18, 3.9, 12.82], [13.04, 11.8, 5.68], [7.16, 1.15, 12.73], [7.87, 5.67, 8.39], [8.49, 0.04, 10.26], [7.21, 14.31, 6.71], [1.06, 12.28, 10.93], [4.23, 2.75, 11.88], [6.56, 5.01, 3.2], [9.94, 9.51, 9.65], [5.18, 4.81, 14.1], [9.05, 6.97, 0.31], [1.26, 10.78, 13.33], [0.03, 6.4, 9.31], [10.78, 2.63, 4.18], [7.51, 8.79, 8.28], [0.83, 8.44, 4.59], [11.16, 7.05, 10.83], [0.31, 8.77, 1.79], [13.69, 6.48, 4.96], [7.9, 2.81, 9.12], [11.99, 2.8, 7.96], [0.87, 12.25, 2.55], [14.67, 1.63, 10.45], [0.93, 11.82, 6.58], [0.78, 3.16, 14.56], [9.36, 10.88, 6.03], [5.85, 1.97, 0.61], [10.39, 13.47, 13.67], [9.58, 8.15, 4.25], [1.76, 8.22, 12.35], [11.75, 3.36, 13.59], [3.67, 1.8, 3.86], [6.85, 2.03, 5.28], [6.63, 12.89, 13.13], [13.79, 4.51, 1.44], [14.57, 13.54, 0.32]]}}, "density": {"method": "The volume that VASP's r²SCAN+rVV10 gave after the learned potential's quench.", "known_error": "It was about 4% under the measured density in 32 chalcogenide glasses and films.", "g_per_cm3": 5.63}, "thermal_conductivity": {"method": "Calculated by the harmonic theory of Allen and Feldman, in r²SCAN+rVV10 without spin, by our plane-wave PAW DFT code. That relaxed the cell's atoms again at its volume, to 0.003 eV/Å, and found its force constants by perturbation theory, at 300 eV and Γ. They were interpolated to 4×4×4 wavevectors. The long-ranged forces of the Born charges are left out in this cell, where the filled and empty levels at that k-point, which may be a defect's, lie within 0.5 eV, and the levels there are smeared by 0.05 eV. A mode's diffusivity sums its couplings to the others by the heat flux, and we gave that sum's delta function a Gaussian's standard deviation of 0.29 meV, which is four spacings of the lower half of the modes. The modes have Bose–Einstein statistics, and the structure is frozen at every temperature. Anharmonicity, the long free paths of sound waves, any electrons' heat and a film's interfaces are left out.", "known_error": "It usually reads low, and it failed its check on changes. For about 35 chalcogenide glasses and films at room temperature, it gave a median of about 0.75 of the measured value, and 0.6 to 1.15 for eight in ten. Most bulk selenides read about 0.7, as did Ge₂Sb₂Te₅, the best-measured film, while one laboratory's films and two Te-rich glasses mostly read high. It followed the changes among bulk Ge–Ga–Se glasses, but among like tellurides it did worse than assuming none. Other temperatures are unchecked, and many such glasses soften or crystallise below 600 K.", "at_300_k_w_per_m_k": 0.145, "along_x_y_and_z_at_300_k_w_per_m_k": [0.134, 0.171, 0.131], "by_temperature_w_per_m_k": {"100 K": 0.138, "150 K": 0.142, "200 K": 0.144, "250 K": 0.145, "300 K": 0.145, "400 K": 0.146, "500 K": 0.146, "600 K": 0.146}}, "run_times": ["r²SCAN+rVV10 relaxation, perturbation theory and Allen–Feldman sums in our DFT code (97 atoms): 1,031 s on 16 vCPUs (AMD EPYC)."]}